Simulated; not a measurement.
{"formula": "VCoRh2", "space_group": "P4/mmm", "property": "electric field gradients and quadrupole couplings", "method": {"name": "r²SCAN", "program": "dft", "known_error": "In our tests on 74 crystals, none a known magnet or with a U, 83 quadrupole couplings lay typically 10% from the measured ones, but small ones can be far off, and in four salts with nearly degenerate d orbitals Fe's Mössbauer splittings were mostly 1.6 to 3 times too large."}, "notes": ["The gradients are for atoms at rest. Vzz is the tensor's principal value of largest size. A coupling is the size of eQVzz/h, for the isotope's tabulated quadrupole moment Q (Stone, IAEA, INDC(NDS)-0833, 2021).", "The gradients are those of the magnetic state, whose order, uneven filling of the orbitals or slight distortion can give a site a gradient or an asymmetry that the structure's symmetry forbids. Where it makes a site's atoms differ, the largest is given. An NQR line leaves out the hyperfine field of that order, which would split it.", "The remaining notes are on the crystal's structure and ground state.", "r²SCAN puts the magnetic metals Cr, Fe and Co too low in energy beside many of their compounds, so one that has been made can seem unstable, most of all where that element is among its competing phases.", "r²SCAN can give a metal moments that are too large, or that the real one lacks, and can choose the wrong order."], "caution": "Some of these results are doubtful; see the notes after them.", "values": {"sites": {"V": {"Vzz_1e21_V_per_m2": 0.3, "asymmetry": 0.0, "Vzz_axis": "along c", "isotope": "51V", "quadrupole_coupling_size_MHz": 0.381, "highest_NQR_line_MHz": 0.082}, "Co": {"Vzz_1e21_V_per_m2": 0.49, "asymmetry": 0.0, "isotope": "59Co", "quadrupole_coupling_size_MHz": 4.97, "highest_NQR_line_MHz": 1.07}, "Rh": {"Vzz_1e21_V_per_m2": -5.16, "asymmetry": 0.78}}}, "structure": {"cell": {"a": 3.803, "c": 3.577}, "sites": [["V", "1a", 0, 0, 0], ["Co", "1c", 0.5, 0.5, 0], ["Rh", "2e", 0, 0.5, 0.5]], "relaxed_in": "r²SCAN", "starting_structure": "a calculated one from the Alexandria database"}, "ground_state": {"method": "r²SCAN", "program": "dft", "energy_above_hull_meV_per_atom": 27, "magnetic_order": "ferrimagnetic"}, "notes_on_the_results": {"notes": ["By Löwdin's projections, V's d orbitals hold 3.82 electrons, and dxy + dx²−y² − (dxz + dyz)/2 − dz² is +0.03, with z along the axis of Vzz. These counts move charge from anions to cations, so they compare only between sites with like neighbours, and to about 0.03 electron. A positive imbalance makes Vzz more positive, but uneven p orbitals, which aren't counted, often outweigh it.", "At Co and Rh, a coarser mesh of k-points may change the gradient by up to a quarter, or by 0.04 × 10²¹ V/m² where it is small."]}, "run_times": {"this_property": ["r²SCAN single point with electric field gradients (4 atoms, 18,900 k-points, spin-polarised): 3.7 min on 32 vCPUs (AMD EPYC).", "r²SCAN single point with electric field gradients (4 atoms, 7,200 k-points, spin-polarised): 3.4 min on 16 vCPUs (AMD EPYC).", "r²SCAN single point (4 atoms, 4,312 k-points, spin-polarised): 2.5 min on 4 vCPUs (AMD EPYC).", "Together these used 3.1 vCPU-hours."]}}